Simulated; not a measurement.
{"formula": "Ca8NiAu2", "space_group": "C2/m", "property": "relaxed structure and formation energy", "method": {"name": "r²SCAN", "program": "dft", "known_error": "On alloys and other crystals with few anions or none in our tests, it missed measured formation enthalpies by 0.05 eV per atom and volumes by 1.5% on average. Its competing phases and elements may have used any of our builds. Put on one zero, their energies agreed within 0.13 meV per atom in nine of ten, but about one magnetic run in fifty ended in another state."}, "notes": ["A learned potential took the relaxation's first steps, and DFT finished it. No distortion of lower symmetry was looked for, except any that an order of spins or orbitals brings, so the crystal may be unstable against one.", "The values with spin–orbit coupling rest on a further run, with no atom moved. All the others leave it out.", "The hull is built from a list of measured and predicted phases of these elements, in the same method. Most of those were relaxed by a learned potential and then loosely by DFT, which in a few left the potential's cell as it was.", "In our tests the cohesive energies of 22 transition metals missed by 0.4 eV per atom on average, and a compound carries its elements' errors in proportion.", "The states at the Fermi level are averaged over about 0.1 eV.", "A label such as Ca1 counts that element's sites, in the structure's order.", "The formation energy is relative to fcc Ca, ferromagnetic fcc Ni and fcc Au.", "Our list of phases has no other structure of this formula, so none was compared."], "values": {"formation_energy_eV_per_atom": -0.336, "energy_above_hull_meV_per_atom": 52, "cohesive_energy_eV_per_atom": 2.9, "band_gap_eV": 0.0, "states_at_fermi_level_per_eV_per_atom": 0.65, "unenhanced_sommerfeld_coefficient_mJ_per_K2_per_mol_of_atoms": 1.54, "density_g_per_cm3": 3.48, "volume_Å3_per_atom": 33.56, "magnetic_order": "none", "formation_energy_with_spin_orbit_eV_per_atom": -0.344, "band_gap_with_spin_orbit_eV": 0.0, "states_at_fermi_level_with_spin_orbit_per_eV_per_atom": 0.66, "dimensions_of_bonding": 3, "is_polar": false, "nearest_neighbours_Å": {"Ca–Ni": 2.72, "Ca–Au": 2.96}, "neighbours": {"Ca1": "1 Ni at 2.72 Å and 1 Au at 2.98 Å (Ni–Ca–Au 166°)", "Ca2": "2 Au at 3.00 and 3.13 Å (105° apart) and 9 Ca at 3.73 to 4.07 Å", "Ca3": "1 Ni at 2.76 Å, 2 Au at 2.96 and 3.16 Å and 9 Ca at 3.66 to 4.07 Å", "Ni": "6 Ca (2 at 2.72 and 4 at 2.76 Å) [octahedron, angles 83 to 97°]", "Au": "7 Ca at 2.96 to 3.16 Å"}, "lowest_mixture_of_other_formulas": [{"formula": "Ca5Au2", "space_group": "C2/c", "share_of_atoms": 0.636, "formation_energy_eV_per_atom": -0.573, "structure_is_from": "the Materials Project"}, {"formula": "Ca3Ni2", "space_group": "C2/m", "share_of_atoms": 0.227, "formation_energy_eV_per_atom": -0.102, "structure_is_from": "our own calculations"}, {"formula": "Ca", "share_of_atoms": 0.136}], "energy_above_that_mixture_meV_per_atom": 52}, "structure": {"cell": {"a": 12.554, "b": 9.087, "c": 6.796, "beta": 107.73}, "sites": [["Ca", "4i", 0.1309, 0, 0.7469], ["Ca", "4i", 0.4203, 0, 0.2192], ["Ca", "8j", 0.145, 0.2013, 0.2481], ["Ni", "2a", 0, 0, 0], ["Au", "4i", 0.3204, 0, 0.5678]], "relaxed_in": "r²SCAN", "before_relaxation": {"source": "a guess, made by putting other elements into a known structure and scaling its cell", "space_group": "C2/m", "cell": {"a": 12.594, "b": 9.046, "c": 6.922, "beta": 107.86}, "sites": [["Ca", "4i", 0.1335, 0, 0.7449], ["Ca", "4i", 0.421, 0, 0.227], ["Ca", "8j", 0.1469, 0.2056, 0.2494], ["Ni", "2a", 0, 0, 0], ["Au", "4i", 0.3159, 0, 0.5539]]}}, "notes_on_the_results": {"notes": ["No lower state came from starting with parallel or opposed spins."]}, "run_times": {"relaxation_and_ground_state": ["The learned potential PET-OMat, first guess at the structure, which DFT may not use (11 atoms): 8 s on 4 vCPUs (Intel Xeon).", "r²SCAN single point, 2 runs (11 atoms): 22 s (105 k-points, light settings) and 46 s (30 k-points, spin-polarised) on 4 vCPUs (AMD EPYC).", "r²SCAN single point, 10 runs (11 atoms): from 14 s (256 k-points) to 34 s (105 k-points, spin-polarised, light settings) on 16 vCPUs (AMD EPYC), summing to 3.7 min.", "r²SCAN relaxation (11 atoms, 120 k-points, 4 steps): 14 s on 16 vCPUs (AMD EPYC).", "r²SCAN single point with band energies (11 atoms, 147 k-points, bands at 172 k-points): 28 s on 16 vCPUs (AMD EPYC).", "r²SCAN single point with density of states (11 atoms, 60 k-points, 480-point k-mesh for the density of states): 18 s on 16 vCPUs (AMD EPYC).", "r²SCAN+SOC single point with density of states (11 atoms, 60 k-points, 480-point k-mesh for the density of states): 64 s on 16 vCPUs (AMD EPYC).", "Together these used 98 vCPU-minutes."]}}